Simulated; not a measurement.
{"formula": "CoS2", "space_group": "Pa-3", "property": "magnetic moments under pressure", "method": {"name": "r²SCAN, from cells of slightly less and more volume with the shape and atoms relaxed, at 0 K", "program": "dft", "known_error": "In our tests of r²SCAN on three strongly magnetic metals, the net moment's fall with pressure was within 12% of the measured one in two of them, but three times too small in YFe₂, and in 29 crystals whose d ln m/d ln V was 1 or more, another meta-GGA found no magnetic order in half, and typically differed by a factor of two in the rest."}, "notes": ["The remaining notes are on the crystal's structure and ground state.", "Without a U, r²SCAN can turn an insulating sulfide or selenide with moments into a metal, as r²SCAN did GaV₄S₈ in our tests, though most such metals had no gap in HSE06 either.", "r²SCAN can give a metal moments that are too large, or that the real one lacks, and can choose the wrong order."], "caution": "The crystal's structure or ground state is in some doubt; see the notes after the results.", "values": {"log_moment_slope_with_log_volume": 0.83, "hydrostatic_bulk_modulus_GPa": 117}, "measured": ["The measured bulk modulus is 94 GPa, by high-pressure x-ray diffraction (Brazhkin et al., Journal of Experimental and Theoretical Physics Letters, 2016).", "A bulk modulus that is fitted to volumes under pressure depends on how fast the fit lets it rise with pressure, and can be off by several per cent. At room temperature it also tends to lie below its value at 0 K.", "Measured: bulk modulus 118.3 GPa (cattierite, single crystal, isothermal, linear P-V fit to 3.6 GPa, static compression).", "Measured: bulk modulus 118.3 GPa (cattierite, single crystal, linear P-V fit to 3.6 GPa, static compression)."], "structure": {"cell": {"a": 5.528}, "sites": [["Co", "4a", 0, 0, 0], ["S", "8c", 0.3904, 0.3904, 0.3904]], "relaxed_in": "r²SCAN", "starting_structure": "a measured one from the Crystallography Open Database"}, "ground_state": {"method": "r²SCAN", "program": "dft", "energy_above_hull_meV_per_atom": 0, "magnetic_order": "ferromagnetic"}, "notes_on_the_results": {"notes": ["With 2% less and more volume (steps of 0.02 in ln V), and the shape and atoms relaxed, in the same magnetic order, the pressure changes by +2.45 and −2.21 GPa, which is a bulk modulus of 117 GPa.", "The integral of the spin density's size, which is 0.41 μB per atom, changes by −1.56% when squeezed and by +1.75% when stretched, so d ln m/d ln V is 0.83. The net moment doesn't change.", "The remaining notes are on the crystal's structure and ground state.", "The Co ions lie on a symmetry axis and, by a rough count from the net moment, may have their d level partly filled, and no run started from a Jahn–Teller distortion that alternates from ion to ion. So r²SCAN could have missed a gap that needs such a distortion, or an order of the orbitals or charges."]}, "run_times": {"this_property": ["r²SCAN relaxation in a fixed cell, 3 runs (12 atoms, 9×9×9 k-mesh, spin-polarised): from 10 s (1 step) to 13 s (3 steps) on 16 vCPUs (AMD EPYC), summing to 36 s."]}}